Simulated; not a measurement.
{"formula": "Ag2ZnZr2F14", "space_group": "C2/m", "property": "band gap and magnetic moments under pressure", "method": {"name": "r²SCAN, from cells of slightly less and more volume with the shape and atoms relaxed, at 0 K", "program": "dft", "known_error": "In our tests of r²SCAN on nine mostly stiff crystals without moments, the gap's dE/d ln V was on average 1.0 eV from the measured one and its dE/dP 7 meV per GPa, though a soft crystal's error per GPa can be many times that, and those tests say nothing of a magnet's slopes."}, "notes": ["The remaining notes are on the crystal's structure and ground state.", "r²SCAN can choose the wrong magnetic order, or give one to a crystal that really has none."], "caution": "Some of these results are doubtful; see the notes after them.", "structure": {"cell": {"a": 9.021, "b": 6.643, "c": 9.157, "beta": 91}, "sites": [["Ag", "4i", 0.1915, 0, 0.3881], ["Zn", "2a", 0, 0, 0], ["Zr", "4i", 0.392, 0, 0.7946], ["F", "2b", 0, 0.5, 0], ["F", "2c", 0, 0, 0.5], ["F", "4i", 0.1926, 0, 0.8866], ["F", "4i", 0.4011, 0, 0.2871], ["F", "8j", 0.0847, 0.202, 0.1428], ["F", "8j", 0.1835, 0.32, 0.3796]], "relaxed_in": "r²SCAN", "starting_structure": "a calculated one from the Materials Project"}, "values": {"gap_slope_with_pressure_meV_per_GPa": null, "gap_slope_with_log_volume_eV": null, "least_direct_gap_slope_with_log_volume_eV": null, "log_moment_slope_with_log_volume": null, "hydrostatic_bulk_modulus_GPa": null}, "ground_state": {"method": "r²SCAN", "program": "dft", "energy_above_hull_meV_per_atom": 7, "band_gap_eV": 1.09, "magnetic_order": "antiferromagnetic"}, "notes_on_the_results": {"notes": ["Under pressure the structure rearranges, with atoms moving by up to 0.24 Å, so the numbers that follow may be far off, and don't count as results. With 2% less and more volume (steps of 0.02 in ln V), and the shape and atoms relaxed, in the same magnetic order, the pressure changes by +0.92 and −1.51 GPa, which is a bulk modulus of 60.6 GPa. Each 1% of volume changes a by 0.55%, b by 0.22% and c by 0.23%, and the angles too. The r²SCAN gap changes by +12 meV when squeezed and by +4 meV when stretched. Those make no single slope. The squeezed side alone gives a dE/d ln V of −0.58 eV and the stretched side 0.18, and neither counts as a result. The least direct gap changes by −11 meV when squeezed and by −1 meV when stretched. Those make no single slope. The squeezed side alone gives a dE/d ln V of 0.56 eV and the stretched side −0.04, and neither counts as a result. The integral of the spin density's size, which is 0.08 μB per atom, changes by −0.39% when squeezed and by +0.71% when stretched, so d ln m/d ln V is 0.28.", "Its elastic constants didn't settle whether the structure is mechanically stable, and these results are for it with its symmetry kept.", "The remaining notes are on the crystal's structure and ground state.", "Without a U, the gap in r²SCAN of a compound with moments on an open d shell can be several times too narrow."]}, "run_times": {"this_property": ["r²SCAN relaxation in a fixed cell, 11 runs (38 atoms, 72 k-points, spin-polarised): from 82 s (3 steps) to 4.0 min (9 steps) on 16 vCPUs (AMD EPYC), summing to 26 min.", "r²SCAN single point with band energies, 3 runs (38 atoms, 72 k-points, spin-polarised): from 48 s (bands at 37 k-points) to 59 s (bands at 35 k-points) on 16 vCPUs (AMD EPYC), summing to 2.7 min.", "Together these used 7.7 vCPU-hours."]}}